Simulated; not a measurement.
{"formula": "La2Ta2O5Se2", "space_group": "I4/mmm", "property": "a calculation that gave no result", "of": {"calculation": "the spins' linear response", "settings": {"transition": "Curie", "functional": "r2SCAN"}}, "method": {"name": "the spins' linear response, for the crystal as relaxed in r²SCAN", "program": "dft"}, "notes": ["The remaining notes are on the crystal's structure and ground state.", "Without a U, r²SCAN can turn an insulating oxide or halide with moments into a metal.", "r²SCAN can give a metal moments that are too large, or that the real one lacks, and can choose the wrong order."], "caution": "The crystal's structure or ground state is in some doubt; see the notes after the results.", "structure": {"cell": {"a": 4.086, "c": 23.465}, "sites": [["La", "4e", 0, 0, 0.3419], ["Ta", "4e", 0, 0, 0.0804], ["O", "2a", 0, 0, 0], ["O", "8g", 0, 0.5, 0.0904], ["Se", "4e", 0, 0, 0.2005]], "relaxed_in": "r²SCAN", "starting_structure": "a calculated one from the Alexandria database"}, "ground_state": {"method": "r²SCAN", "program": "dft", "energy_above_hull_meV_per_atom": 125, "magnetic_order": "ferromagnetic", "kind_of_order_is_decided_in_this_method": false}, "notes_on_the_results": {"notes": ["The calculation in r²SCAN gave no ordering temperature. In this calculation the moments die, so there is nothing to couple.", "The remaining notes are on the crystal's structure and ground state.", "The magnetic order is undecided, since the lowest states are too close to rank with confidence.", "The moments vanish in a run with spin–orbit coupling, so the magnetic order that is given may exist only without it."]}, "run_times": {"this_calculation": ["r²SCAN single point (11 atoms, 100 k-points, spin-polarised, light settings): 16 s on 4 vCPUs (Intel Xeon)."]}}